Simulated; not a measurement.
{"formula": "Cs3InSe3", "space_group": "C2/m", "property": "band gap", "method": {"name": "HSE06, without phonons or spin–orbit coupling, but for the values that name the coupling", "program": "dft", "known_error": "In our tests on 150 semiconductors to which it gave 1 to 4 eV, HSE06 missed the measured gap by 0.3 eV on average, and was up to about 1 eV too narrow in ionic ones."}, "structure": {"cell": {"a": 9.621, "b": 14.091, "c": 8.624, "beta": 103.2}, "sites": [["Cs", "4g", 0, 0.1714, 0], ["Cs", "4h", 0, 0.2542, 0.5], ["Cs", "4i", 0.3883, 0, 0.1482], ["In", "4i", 0.1686, 0, 0.6541], ["Se", "4i", 0.107, 0, 0.338], ["Se", "8j", 0.2057, 0.3508, 0.2173]], "relaxed_in": "r²SCAN+rVV10", "starting_structure": "a calculated one, made by putting other elements into a structure from the Materials Project or the Crystallography Open Database and relaxing it with the learned potential PET-OMat"}, "values": {"band_gap_eV": 3.0, "gap_type": "direct", "valence_top_at": "Γ", "conduction_bottom_at": "Γ", "least_direct_gap_eV": 3.0, "band_gap_with_spin_orbit_eV": 2.96}, "ground_state": {"method": "r²SCAN+rVV10", "program": "dft", "energy_above_hull_meV_per_atom": 0, "band_gap_eV": 2.45, "magnetic_order": "none"}, "notes_on_the_results": {"notes": ["The gap with spin–orbit coupling is HSE06's, less the 0.04 eV that the coupling takes from the gap in r²SCAN on this structure."]}, "run_times": {"this_property": ["HSE06 single point with band energies (14 atoms, 3×3×3 k-mesh, bands at 5 k-points): 20 s on 32 vCPUs (AMD EPYC).", "r²SCAN single point (14 atoms, 16 k-points): 14 s on 4 vCPUs (Intel Xeon).", "r²SCAN single point (14 atoms, 84 k-points): 9 s on 16 vCPUs (AMD EPYC).", "r²SCAN single point with band energies (14 atoms, 16 k-points, bands at 51 k-points): 17 s on 16 vCPUs (Intel Xeon).", "r²SCAN single point with band energies (14 atoms, 16 k-points, bands at 10 k-points): 24 s on 4 vCPUs (Intel Xeon).", "r²SCAN+SOC single point with band energies (14 atoms, 16 k-points, with a search for the band edges over many further k-points): 26 s on 16 vCPUs (Intel Xeon).", "Together these used 27 vCPU-minutes.", "Of these, the runs added for a study of the band edges with spin–orbit coupling (methods run: r²SCAN, r²SCAN+SOC) used 16 vCPU-minutes.", "A calculation may also rest on runs that weren't added for it."]}}